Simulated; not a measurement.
{"formula": "Ba2B6O9(OH)4", "space_group": "P2_1", "property": "a U for most anions' p and metals' d shells, and the gap", "method": {"name": "ACBN0, starting from the crystal as relaxed in r²SCAN", "program": "Octopus 16.4; Quantum ESPRESSO 7.5", "run_in": "PBEsol+U by ACBN0", "as_run": ["Octopus calculated a U, less its J, for each shell below, from its own orbitals and occupations by ACBN0, self-consistently in PBEsol, without spin or spin–orbit coupling and with no atom moved."], "by_quantity": ["band gap: PBEsol with ACBN0's U's"], "in_general": "ACBN0 gives most anions' p shells and most metals' filled or filling d shells a U, from their Hartree–Fock energy, self-consistently in PBEsol without spin–orbit coupling. Its orbitals aren't orthogonalised, which can change gaps by 1 eV. A magnet starts from its ground state's order, and its orbitals' states aren't searched. On 67 crystals, four magnetic, our tests missed measured gaps by 0.5 eV on average, and by up to 2.4. Octopus calculates the U's and the bands, and Quantum ESPRESSO checks the gap with the same U's. Our own scripts read the gaps from them."}, "notes": ["Octopus calculated a U, less its J, for each shell below, from its own orbitals and occupations by ACBN0, self-consistently in PBEsol, without spin or spin–orbit coupling and with no atom moved.", "The band edges were sought on the k-mesh, and at the ground state's own edges and nearest valleys."], "structure": {"cell": {"a": 6.837, "b": 8.721, "c": 8.474, "beta": 100.68}, "sites": [["Ba", "2a", 0.1952, 0, 0.2822], ["Ba", "2a", 0.2458, 0.1397, 0.7638], ["H", "2a", 0.184, 0.8017, 0.6051], ["H", "2a", 0.3228, 0.5477, 0.7381], ["H", "2a", 0.3789, 0.8387, 0.0062], ["H", "2a", 0.4416, 0.2692, 0.2095], ["B", "2a", 0.0721, 0.3544, 0.0574], ["B", "2a", 0.0955, 0.3638, 0.3667], ["B", "2a", 0.1403, 0.6344, 0.0527], ["B", "2a", 0.355, 0.5699, 0.4089], ["B", "2a", 0.367, 0.463, 0.9636], ["B", "2a", 0.4577, 0.2935, 0.4526], ["O", "2a", 0.0083, 0.5158, 0.0344], ["O", "2a", 0.0375, 0.2944, 0.2075], ["O", "2a", 0.063, 0.7747, 0.0794], ["O", "2a", 0.0823, 0.8736, 0.5573], ["O", "2a", 0.162, 0.5273, 0.3614], ["O", "2a", 0.2507, 0.2705, 0.4657], ["O", "2a", 0.2669, 0.465, 0.7924], ["O", "2a", 0.2802, 0.337, 0.039], ["O", "2a", 0.3351, 0.6137, 0.0411], ["O", "2a", 0.4087, 0.7232, 0.4078], ["O", "2a", 0.4171, 0.9459, 0.0173], ["O", "2a", 0.4879, 0.721, 0.6908], ["O", "2a", 0.4973, 0.962, 0.5481]], "relaxed_in": "r²SCAN", "starting_structure": "a measured one from the Crystallography Open Database"}, "values": {"band_gap_by_ACBN0_in_eV": 7.84, "mean_U_of_the_most_electronegative_anion's_p_shell_by_ACBN0_in_eV": 7.2}, "notes_on_the_results": {"notes": ["Hubbard U: O1 2p 7.15, O10 2p 7.53, O11 2p 7.07, O12 2p 7.09, O13 2p 7.24, O2 2p 7.25, O3 2p 7.35, O4 2p 7.24, O5 2p 7.27, O6 2p 7.16, O7 2p 7.10, O8 2p 7.08 and O9 2p 7.22 eV. No other shell gets one. A state counts towards a U by its share on that shell, so the U is smaller, often by half, where the shell's band mixes with another.", "Band gap: those U's give 7.84 eV (Quantum ESPRESSO, which checks it, gives 7.86 eV). It is direct. In plain PBEsol, on the same structure, the gap is 5.35 eV."]}, "run_times": {"this_calculation": ["Octopus, PBEsol ACBN0 self-consistent DFT+U ground state with a second run without U (50 atoms, 2×2×2 k-mesh, 40×50×52 real-space grid): 57 min on 16 vCPUs (Intel Xeon)."]}}